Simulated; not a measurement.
{"formula": "Ba3Au4Zn7", "space_group": "C2/m", "property": "Mössbauer parameters", "of": {"nucleus": "197Au"}, "method": {"name": "r²SCAN", "program": "dft", "known_error": "Those of linear gold(I) were 11 to 38% too small, and those of square-planar gold(III) up to 1.9 mm/s off, most of all where the measured one is near zero."}, "notes": ["Spin–orbit coupling is left out, which can move the gradients at and beside Au. In our tests it moved some heavy elements' by next to nothing, and Bi's in Bi₂Se₃ by over half.", "Where the asymmetry is near 1, the signs and Vzz's axis say little.", "The line was fitted to shifts from −1.47 to +2.45 mm/s, so one outside that range may be further off."], "caution": "The crystal's structure or ground state is in some doubt; see the notes after the results.", "structure": {"cell": {"a": 17.903, "b": 4.403, "c": 9.377, "beta": 119.21}, "sites": [["Ba", "2a", 0, 0, 0], ["Ba", "4i", 0.2832, 0, 0.2912], ["Au", "4i", 0.1111, 0, 0.8179], ["Au", "4i", 0.3676, 0, 0.7296], ["Zn", "2c", 0, 0, 0.5], ["Zn", "4i", 0.1056, 0, 0.3952], ["Zn", "4i", 0.3539, 0, 1.0073], ["Zn", "4i", 0.5017, 0, 0.6584]], "relaxed_in": "r²SCAN", "starting_structure": "a guess, made by putting other elements into a known structure and scaling its cell"}, "values": {"sites": {"Au1": {"isomer_shift_mm_per_s": null, "quadrupole_splitting_mm_per_s": 3.73, "Vzz_1e21_V_per_m2": 34.9, "asymmetry": 0.2, "Vzz_axis": "at 76° to its shortest bond (to Zn)"}, "Au2": {"isomer_shift_mm_per_s": null, "quadrupole_splitting_mm_per_s": 3.59, "Vzz_1e21_V_per_m2": 30.7, "asymmetry": 0.81, "Vzz_axis": "at 88° to its shortest bond (to Zn)"}}}, "ground_state": {"method": "r²SCAN", "program": "dft", "energy_above_hull_meV_per_atom": 63, "magnetic_order": "none"}, "notes_on_the_results": {"notes": ["The parameters are for atoms at rest. Velocities are for the γ ray of 77.3 keV. The splitting has the sign of eQVzz, for the ground level's tabulated quadrupole moment Q of +547 mb (Stone, IAEA, INDC(NDS)-0833, 2021). A site's number counts its element's sites in the structure's order.", "At Au1 the isomer shift comes out as +5.21 mm/s.", "At Au2 the isomer shift comes out as +5.56 mm/s.", "By Löwdin's projections in the DFT code, Au1's d orbitals hold 9.74 electrons, and dxy + dx²−y² − (dxz + dyz)/2 − dz² is −0.01, with z along the axis of Vzz; Au2's d orbitals hold 9.73 electrons, and dxy + dx²−y² − (dxz + dyz)/2 − dz² is −0.01, with z along the axis of Vzz. These counts move charge from anions to cations, so they compare only between sites with like neighbours, and to about 0.03 electron. A positive imbalance makes Vzz more positive, but uneven p orbitals, which aren't counted, often outweigh it.", "The isomer shift is against a source in Pt, from the density at the nucleus by a straight line that is fitted to the measured shifts of 12 sites. It misses those by nearly a fifth of their range, so the shift isn't given as a value.", "The remaining notes are on the crystal's structure and ground state.", "The crystal's relaxation moved far from the starting structure."]}, "run_times": {"this_property": ["r²SCAN single point with electric field gradients (14 atoms, 640 k-points): 40 s on 16 vCPUs (Intel Xeon).", "r²SCAN single point with electric field gradients on a coarser k-mesh as a check (14 atoms, 288 k-points): 78 s on 4 vCPUs (Intel Xeon).", "r²SCAN single point (14 atoms, 288 k-points): 28 s on 16 vCPUs (AMD EPYC).", "Together these used 23 vCPU-minutes."]}}